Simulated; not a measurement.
{"material": "amorphous Ga₀.₇Ba₀.₃O₁.₃₅ on Si", "family": "amorphous insulators on silicon, germanium and other cubic channels", "design": {"channel": "Si", "host": "Ga", "guest": "Ba", "share": 0.3, "nitrogen": 0}, "what": "one periodic stack of amorphous Ga₀.₇Ba₀.₃O₁.₃₅ and Si(001), with two interfaces", "formula": "Ba16Ga38O89Si88", "method": "A stack is periodic, with two abrupt interfaces on Si(001), and has no native oxide, interlayer, hydrogen or fixed charge. The insulator has just enough extra anions to take the electrons of the faces' cut bonds. The insulator was melted and quenched between the faces by the learned potential PET-MAD, with every mass set to 25 u, under restraints that keep the channel whole, its back bonds free of anions, the anions apart and the film unpolarised. Then r²SCAN relaxed it for up to about eight steps at one k-point, with the channel's inner planes held, and lined up the two sides by the potentials at their atoms. The insulator's edges are medians over 6 cells of the glass alone, which PET-MAD quenched and r²SCAN relaxed. They are from PBE0 with 1/ε∞ of exact exchange, in one snapshot of PET-MAD's zero-point and 300 K vibrations. The channel's edges are HSE06's at r²SCAN's lattice, with the valence edge raised as spin–orbit coupling raises r²SCAN's. The code is our DFT code, but for the channel's lattice and spin–orbit shift and the glass's ε∞, which are VASP's.", "check_against_measurements": {"summary": "This method failed its check, against internal photoemission from one group on 12 channels and photoemission from seven groups on silicon. Between channels, a change in the insulator's conduction edge over the channel's valence edge was 0.68 eV off (root mean square), where 0.5 was allowed and predicting no change gives 0.70. A change of insulator was 0.69 eV off for electrons, against 0.64, and 0.87 for holes, against 0.92. Without silica, both were about twice as far off as predicting no change. Against internal photoemission, the conduction edges of insulators other than silica lay 0.5 eV too low on silicon, on average, and 0.5 eV too high on germanium. Barriers for holes were 0.7 eV too high on average, and Al₂O₃'s and HfO₂'s on silicon 0.9 to 2.3 eV too high. Nine of the alloy channels weren't compared, SiGe among them. The channel's gap, which the barrier for electrons subtracts, is unchecked, as are the density, the permittivity and the bonds.", "properties": {}}, "caveats": ["The potential feels no long-range field, and it sets where the ions near the interface end up, and so the interface's dipole. Melting eight pairs again in r²SCAN moved their mean barriers by up to 0.7 eV, and the standard errors leave that out.", "A stack has a gap if r²SCAN gives it over 0.3 eV at its one k-point. The others are averaged in, and the mean is unsound if they are the majority.", "By our own rule, a cell is partly crystallised if its cations' strongest Bragg peak is over half a perfect crystal's. Glassy ones have 0.15 to 0.4 of it, and some lie between.", "The hybrid's gaps of these glasses can miss those of real films by about 2 eV either way. Silica's is 9.9 eV against a measured 8.9 (Afanas'ev and Stesmans, 2000)."], "this_stack": {"electron_barrier_ev": 0.211, "hole_barrier_ev": 3.737, "r2scan_gap_at_one_k_point_ev": 0.905}, "mean_of_all_stacks": {"electron_barrier_ev": 0.167, "hole_barrier_ev": 3.78, "percent_with_a_gap": 60.0}, "partly_crystallised": false, "strongest_bragg_peak_of_the_cations": 0.147, "mean_atom_of_the_channel_faces": {"bonds_to_insulator_anions": 2.062, "bonds_to_insulator_cations": 0.0, "bonds_along_the_face": 0.0, "share_with_under_four_bonds": 0.0}, "largest_force_left_ev_angstrom": 0.061, "quench_ps": 14.4, "structure_from_learned_potential": {"lattice_angstrom": [[10.88, 0.0, 0.0], [0.0, 10.88, 0.0], [0.0, 0.0, 34.77]], "sites_fractional": [["Si", 0.0285, 0.0148, 0.3973], ["Si", 0.2222, 0.2381, 0.3961], ["Si", 0.0144, 0.5215, 0.3897], ["Si", 0.2434, 0.7121, 0.3934], ["Si", 0.5055, 0.0318, 0.3972], ["Si", 0.7269, 0.2345, 0.395], ["Si", 0.5315, 0.5261, 0.3863], ["Si", 0.7339, 0.7417, 0.3852], ["Si", 0.1202, 0.3735, 0.3531], ["Si", 0.3677, 0.1324, 0.3551], ["Si", 0.1353, 0.8725, 0.3572], ["Si", 0.3792, 0.622, 0.3495], ["Si", 0.6335, 0.3742, 0.3516], ["Si", 0.8764, 0.1208, 0.3581], ["Si", 0.6134, 0.8871, 0.3545], ["Si", 0.8774, 0.6299, 0.3494], ["Si", 0.9952, 0.2467, 0.3148], ["Si", 0.2516, 0.0002, 0.315], ["Si", 0.0068, 0.7569, 0.3137], ["Si", 0.2488, 0.4949, 0.3129], ["Si", 0.4979, 0.2511, 0.3142], ["Si", 0.7503, 0.0018, 0.3153], ["Si", 0.5005, 0.7558, 0.3129], ["Si", 0.7537, 0.5006, 0.312], ["Si", 0.125, 0.125, 0.2738], ["Si", 0.375, 0.375, 0.2738], ["Si", 0.125, 0.625, 0.2738], ["Si", 0.375, 0.875, 0.2738], ["Si", 0.625, 0.125, 0.2738], ["Si", 0.875, 0.375, 0.2738], ["Si", 0.625, 0.625, 0.2738], ["Si", 0.875, 0.875, 0.2738], ["Si", 0.0, 0.0, 0.2347], ["Si", 0.25, 0.25, 0.2347], ["Si", 0.0, 0.5, 0.2347], ["Si", 0.25, 0.75, 0.2347], ["Si", 0.5, 0.0, 0.2347], ["Si", 0.75, 0.25, 0.2347], ["Si", 0.5, 0.5, 0.2347], ["Si", 0.75, 0.75, 0.2347], ["Si", 0.125, 0.375, 0.1956], ["Si", 0.375, 0.125, 0.1956], ["Si", 0.125, 0.875, 0.1956], ["Si", 0.375, 0.625, 0.1956], ["Si", 0.625, 0.375, 0.1956], ["Si", 0.875, 0.125, 0.1956], ["Si", 0.625, 0.875, 0.1956], ["Si", 0.875, 0.625, 0.1956], ["Si", 0.0, 0.25, 0.1565], ["Si", 0.25, 0.0, 0.1565], ["Si", 0.0, 0.75, 0.1565], ["Si", 0.25, 0.5, 0.1565], ["Si", 0.5, 0.25, 0.1565], ["Si", 0.75, 0.0, 0.1565], ["Si", 0.5, 0.75, 0.1565], ["Si", 0.75, 0.5, 0.1565], ["Si", 0.125, 0.125, 0.1173], ["Si", 0.375, 0.375, 0.1173], ["Si", 0.125, 0.625, 0.1173], ["Si", 0.375, 0.875, 0.1173], ["Si", 0.625, 0.125, 0.1173], ["Si", 0.875, 0.375, 0.1173], ["Si", 0.625, 0.625, 0.1173], ["Si", 0.875, 0.875, 0.1173], ["Si", 0.9994, 0.0014, 0.0798], ["Si", 0.2507, 0.2579, 0.0756], ["Si", 0.9938, 0.5065, 0.0757], ["Si", 0.247, 0.7508, 0.0763], ["Si", 0.4961, 0.999, 0.0784], ["Si", 0.7506, 0.2542, 0.0789], ["Si", 0.5042, 0.4927, 0.0778], ["Si", 0.7512, 0.7454, 0.0781], ["Si", 0.1252, 0.3927, 0.0354], ["Si", 0.3776, 0.1239, 0.0371], ["Si", 0.1101, 0.8761, 0.0379], ["Si", 0.3825, 0.6229, 0.0397], ["Si", 0.6374, 0.3766, 0.0374], ["Si", 0.884, 0.1354, 0.0418], ["Si", 0.621, 0.8679, 0.0412], ["Si", 0.8653, 0.6284, 0.0327], ["Si", 0.0271, 0.2354, 0.9986], ["Si", 0.2238, 0.0163, 0.0016], ["Si", 0.9468, 0.8041, 0.9947], ["Si", 0.2506, 0.5333, 0.995], ["Si", 0.5466, 0.2114, 0.0022], ["Si", 0.7476, 0.0065, 0.0101], ["Si", 0.5231, 0.7231, 0.9995], ["Si", 0.7435, 0.5303, 0.981], ["O", 0.1755, 0.814, 0.8202], ["Ba", 0.1543, 0.4818, 0.4778], ["Ga", 0.1034, 0.8903, 0.693], ["Ga", 0.6233, 0.72, 0.5976], ["O", 0.2681, 0.2733, 0.8117], ["O", 0.8728, 0.7893, 0.5016], ["O", 0.0011, 0.7745, 0.9528], ["Ga", 0.2009, 0.3274, 0.5858], ["Ga", 0.5997, 0.1158, 0.6453], ["O", 0.5255, 0.4954, 0.7696], ["O", 0.9173, 0.7217, 0.5802], ["O", 0.4245, 0.2644, 0.7405], ["O", 0.263, 0.2953, 0.4371], ["O", 0.1373, 0.3233, 0.5364], ["Ga", 0.9759, 0.8178, 0.9026], ["Ga", 0.2077, 0.9052, 0.8656], ["Ba", 0.5941, 0.3526, 0.5762], ["O", 0.2787, 0.9496, 0.9632], ["O", 0.0456, 0.6805, 0.8808], ["Ba", 0.7783, 0.5688, 0.4651], ["Ga", 0.9402, 0.3324, 0.8341], ["O", 0.7507, 0.1407, 0.674], ["Ga", 0.168, 0.3951, 0.7925], ["O", 0.1055, 0.7863, 0.6513], ["O", 0.2541, 0.2716, 0.6748], ["O", 0.6474, 0.1002, 0.9867], ["O", 0.8004, 0.7829, 0.4246], ["O", 0.3817, 0.4711, 0.679], ["Ga", 0.6435, 0.5868, 0.7425], ["Ga", 0.7835, 0.8846, 0.8353], ["O", 0.1279, 0.1252, 0.9878], ["Ga", 0.0376, 0.8271, 0.7839], ["Ga", 0.5519, 0.8089, 0.6863], ["Ba", 0.2873, 0.6334, 0.6236], ["O", 0.6578, 0.1997, 0.8937], ["Ga", 0.8864, 0.0456, 0.6616], ["Ba", 0.4488, 0.0432, 0.9128], ["O", 0.7081, 0.2897, 0.7379], ["O", 0.2088, 0.4552, 0.7446], ["O", 0.2183, 0.6536, 0.9676], ["O", 0.3822, 0.7868, 0.6767], ["O", 0.4808, 0.6574, 0.5777], ["O", 0.6941, 0.2024, 0.5223], ["O", 0.8928, 0.6631, 0.6677], ["Ba", 0.3379, 0.6674, 0.7411], ["O", 0.5788, 0.2984, 0.6531], ["O", 0.6553, 1.0, 0.8317], ["Ga", 0.9507, 0.319, 0.6279], ["O", 0.9462, 0.2372, 0.4952], ["O", 0.4997, 0.254, 0.9577], ["O", 0.5413, 0.718, 0.4854], ["Ga", 0.5231, 0.6162, 0.5285], ["Ga", 0.2146, 0.212, 0.8591], ["Ga", 0.4027, 0.3234, 0.6468], ["Ba", 0.3967, 0.0819, 0.7843], ["O", 0.2158, 0.5253, 0.8251], ["O", 0.8768, 0.4799, 0.8494], ["Ga", 0.2991, 0.7867, 0.9465], ["O", 0.9087, 0.9214, 0.7993], ["O", 0.6079, 0.1435, 0.3997], ["Ba", 0.4748, 0.2611, 0.4681], ["O", 0.131, 0.8134, 0.74], ["Ga", 0.9647, 0.3362, 0.538], ["O", 0.0823, 0.4108, 0.6131], ["Ba", 0.8756, 0.1283, 0.7575], ["O", 0.5204, 0.4483, 0.9093], ["O", 0.3197, 0.8177, 0.8947], ["O", 0.2824, 0.0534, 0.8525], ["O", 0.0028, 0.173, 0.651], ["O", 0.8736, 0.9265, 0.6259], ["O", 0.6366, 0.6304, 0.3984], ["Ga", 0.9461, 0.7768, 0.6324], ["O", 0.7455, 0.2849, 0.4391], ["O", 0.6131, 0.6124, 0.9827], ["O", 0.9964, 0.9637, 0.4402], ["O", 0.3577, 0.9248, 0.6009], ["O", 0.8489, 0.3966, 0.6619], ["O", 0.0615, 0.2752, 0.8694], ["Ba", 0.9727, 0.5242, 0.7223], ["O", 0.9301, 0.4983, 0.5296], ["O", 0.563, 0.2484, 0.8102], ["O", 0.3074, 0.715, 0.4361], ["O", 0.3762, 0.119, 0.533], ["Ba", 0.6525, 0.6969, 0.9057], ["O", 0.01, 0.3423, 0.7856], ["O", 0.9661, 0.4772, 0.4307], ["Ga", 0.7854, 0.1271, 0.5641], ["O", 0.426, 0.1482, 0.6296], ["Ga", 0.6334, 0.3299, 0.9256], ["O", 0.7509, 0.0228, 0.4671], ["Ba", 0.0168, 0.4922, 0.9249], ["O", 0.9727, 0.2798, 0.9585], ["Ga", 0.7106, 0.3274, 0.6861], ["Ga", 0.6772, 0.1668, 0.8407], ["Ba", 0.5501, 0.9502, 0.5097], ["Ba", 0.909, 0.1163, 0.909], ["O", 0.7895, 0.5628, 0.7662], ["Ga", 0.5663, 0.3302, 0.7617], ["Ga", 0.8494, 0.8536, 0.551], ["O", 0.8396, 0.197, 0.8321], ["Ga", 0.171, 0.1458, 0.6518], ["Ga", 0.826, 0.5843, 0.561], ["O", 0.8124, 0.5956, 0.9447], ["O", 0.4573, 0.0166, 0.4403], ["O", 0.969, 0.9863, 0.7044], ["O", 0.7352, 0.7204, 0.8336], ["O", 0.6722, 0.5069, 0.6958], ["O", 0.8954, 0.0153, 0.5457], ["O", 0.3957, 0.5277, 0.5031], ["Ga", 0.3164, 0.3665, 0.7153], ["O", 0.4818, 0.4894, 0.4293], ["O", 0.7293, 0.3887, 0.9631], ["Ga", 0.3879, 0.3629, 0.9318], ["O", 0.6536, 0.1118, 0.595], ["Ga", 0.7955, 0.18, 0.4798], ["O", 0.2773, 0.4262, 0.9629], ["O", 0.5721, 0.7386, 0.7337], ["O", 0.6423, 0.7307, 0.6496], ["O", 0.7239, 0.5625, 0.6041], ["O", 0.3359, 0.2648, 0.8931], ["O", 0.227, 0.0067, 0.6775], ["Ga", 0.1172, 0.6545, 0.8353], ["Ga", 0.429, 0.6247, 0.459], ["O", 0.5315, 0.9771, 0.6737], ["O", 0.9971, 0.6612, 0.7963], ["Ga", 0.8394, 0.603, 0.8144], ["Ga", 0.37, 0.9443, 0.6529], ["O", 0.355, 0.3862, 0.5984], ["O", 0.1266, 0.1257, 0.4072], ["O", 0.8408, 0.9153, 0.9841], ["O", 0.4684, 0.7808, 0.9591], ["Ga", 0.7512, 0.5854, 0.6566], ["Ba", 0.129, 0.0911, 0.5057], ["Ga", 0.8549, 0.8941, 0.4611], ["O", 0.1292, 0.6157, 0.4008], ["Ga", 0.3561, 0.085, 0.5838], ["O", 0.0705, 0.9527, 0.8908], ["O", 0.8232, 0.8785, 0.8885], ["O", 0.1994, 0.157, 0.5984], ["Ba", 0.4368, 0.4386, 0.8389], ["O", 0.6789, 0.5434, 0.5317], ["O", 0.8749, 0.2742, 0.5801], ["O", 0.6842, 0.8233, 0.5618]]}, "structure_after_r2scan": {"lattice_angstrom": [[10.88, 0.0, 0.0], [0.0, 10.88, 0.0], [0.0, 0.0, 34.77]], "sites_fractional": [["Si", 0.0272, 0.0108, 0.3952], ["Si", 0.2221, 0.2349, 0.3948], ["Si", 0.0145, 0.5196, 0.389], ["Si", 0.2418, 0.7107, 0.3925], ["Si", 0.5042, 0.0296, 0.3954], ["Si", 0.7264, 0.2318, 0.3932], ["Si", 0.5304, 0.5248, 0.3845], ["Si", 0.7327, 0.7396, 0.3842], ["Si", 0.1202, 0.3729, 0.3528], ["Si", 0.3678, 0.1311, 0.3541], ["Si", 0.1355, 0.8703, 0.3564], ["Si", 0.3775, 0.6215, 0.3488], ["Si", 0.6338, 0.3731, 0.3508], ["Si", 0.876, 0.1188, 0.3574], ["Si", 0.6135, 0.886, 0.3542], ["Si", 0.8769, 0.6288, 0.3491], ["Si", 0.9953, 0.246, 0.3143], ["Si", 0.2506, 0.9994, 0.3142], ["Si", 0.0063, 0.7553, 0.3132], ["Si", 0.248, 0.4942, 0.3124], ["Si", 0.4979, 0.2504, 0.3135], ["Si", 0.7495, 0.0008, 0.3146], ["Si", 0.5001, 0.755, 0.3126], ["Si", 0.7537, 0.5006, 0.3115], ["Si", 0.125, 0.125, 0.2738], ["Si", 0.375, 0.375, 0.2738], ["Si", 0.125, 0.625, 0.2738], ["Si", 0.375, 0.875, 0.2738], ["Si", 0.625, 0.125, 0.2738], ["Si", 0.875, 0.375, 0.2738], ["Si", 0.625, 0.625, 0.2738], ["Si", 0.875, 0.875, 0.2738], ["Si", 0.0, 0.0, 0.2347], ["Si", 0.25, 0.25, 0.2347], ["Si", 0.0, 0.5, 0.2347], ["Si", 0.25, 0.75, 0.2347], ["Si", 0.5, 0.0, 0.2347], ["Si", 0.75, 0.25, 0.2347], ["Si", 0.5, 0.5, 0.2347], ["Si", 0.75, 0.75, 0.2347], ["Si", 0.125, 0.375, 0.1956], ["Si", 0.375, 0.125, 0.1956], ["Si", 0.125, 0.875, 0.1956], ["Si", 0.375, 0.625, 0.1956], ["Si", 0.625, 0.375, 0.1956], ["Si", 0.875, 0.125, 0.1956], ["Si", 0.625, 0.875, 0.1956], ["Si", 0.875, 0.625, 0.1956], ["Si", 0.0, 0.25, 0.1565], ["Si", 0.25, 0.0, 0.1565], ["Si", 0.0, 0.75, 0.1565], ["Si", 0.25, 0.5, 0.1565], ["Si", 0.5, 0.25, 0.1565], ["Si", 0.75, 0.0, 0.1565], ["Si", 0.5, 0.75, 0.1565], ["Si", 0.75, 0.5, 0.1565], ["Si", 0.125, 0.125, 0.1173], ["Si", 0.375, 0.375, 0.1173], ["Si", 0.125, 0.625, 0.1173], ["Si", 0.375, 0.875, 0.1173], ["Si", 0.625, 0.125, 0.1173], ["Si", 0.875, 0.375, 0.1173], ["Si", 0.625, 0.625, 0.1173], ["Si", 0.875, 0.875, 0.1173], ["Si", 0.9995, 0.0012, 0.08], ["Si", 0.2525, 0.2567, 0.0755], ["Si", 0.9946, 0.507, 0.0758], ["Si", 0.2461, 0.7511, 0.077], ["Si", 0.497, 0.9981, 0.0783], ["Si", 0.75, 0.2551, 0.0788], ["Si", 0.506, 0.4912, 0.0779], ["Si", 0.7524, 0.7445, 0.0781], ["Si", 0.126, 0.3914, 0.0359], ["Si", 0.3797, 0.1229, 0.0366], ["Si", 0.1114, 0.8756, 0.0384], ["Si", 0.3821, 0.6242, 0.0413], ["Si", 0.6406, 0.3794, 0.0357], ["Si", 0.8848, 0.1362, 0.0422], ["Si", 0.6224, 0.8673, 0.0414], ["Si", 0.868, 0.6301, 0.0324], ["Si", 0.0289, 0.2334, 0.9994], ["Si", 0.2244, 0.0147, 0.0026], ["Si", 0.9505, 0.8033, 0.9956], ["Si", 0.2558, 0.5289, 0.9966], ["Si", 0.5502, 0.2107, 0.0025], ["Si", 0.7511, 0.005, 0.011], ["Si", 0.5209, 0.7229, 0.0005], ["Si", 0.739, 0.5279, 0.9838], ["O", 0.172, 0.8066, 0.8208], ["Ba", 0.1542, 0.4785, 0.4763], ["Ga", 0.0963, 0.8715, 0.692], ["Ga", 0.6208, 0.6947, 0.5958], ["O", 0.2672, 0.2656, 0.8125], ["O", 0.8702, 0.7772, 0.4999], ["O", 0.0074, 0.7736, 0.9536], ["Ga", 0.1966, 0.3082, 0.5833], ["Ga", 0.5917, 0.0945, 0.6412], ["O", 0.5228, 0.4783, 0.7675], ["O", 0.9107, 0.7024, 0.5788], ["O", 0.4218, 0.2457, 0.7407], ["O", 0.2615, 0.2843, 0.4376], ["O", 0.1389, 0.3131, 0.5338], ["Ga", 0.9738, 0.8086, 0.9032], ["Ga", 0.2053, 0.8993, 0.8663], ["Ba", 0.585, 0.3378, 0.573], ["O", 0.2736, 0.9456, 0.9634], ["O", 0.0412, 0.6689, 0.8812], ["Ba", 0.7786, 0.5596, 0.4618], ["Ga", 0.9384, 0.3244, 0.8345], ["O", 0.7417, 0.1198, 0.671], ["Ga", 0.1676, 0.3859, 0.792], ["O", 0.0976, 0.7609, 0.652], ["O", 0.2535, 0.2443, 0.6745], ["O", 0.6504, 0.0987, 0.9872], ["O", 0.7994, 0.7764, 0.424], ["O", 0.3747, 0.4491, 0.6772], ["Ga", 0.6389, 0.5705, 0.7401], ["Ga", 0.782, 0.8745, 0.8356], ["O", 0.1297, 0.1237, 0.9883], ["Ga", 0.0361, 0.8147, 0.7838], ["Ga", 0.5457, 0.7857, 0.6824], ["Ba", 0.2815, 0.6106, 0.6209], ["O", 0.6583, 0.1938, 0.8933], ["Ga", 0.8804, 0.0268, 0.6605], ["Ba", 0.4476, 0.0382, 0.9174], ["O", 0.7045, 0.2668, 0.7363], ["O", 0.2051, 0.4351, 0.7425], ["O", 0.2185, 0.6444, 0.9676], ["O", 0.3757, 0.7649, 0.6732], ["O", 0.4783, 0.6306, 0.5763], ["O", 0.6938, 0.1955, 0.5192], ["O", 0.8868, 0.6363, 0.666], ["Ba", 0.33, 0.6461, 0.7373], ["O", 0.5692, 0.2757, 0.6517], ["O", 0.656, 0.992, 0.8311], ["Ga", 0.9466, 0.3009, 0.6251], ["O", 0.9496, 0.2192, 0.4924], ["O", 0.5064, 0.2526, 0.9571], ["O", 0.5391, 0.7115, 0.4844], ["Ga", 0.523, 0.6053, 0.526], ["Ga", 0.2139, 0.2079, 0.8606], ["Ga", 0.3956, 0.2997, 0.645], ["Ba", 0.4011, 0.071, 0.789], ["O", 0.2167, 0.5209, 0.8223], ["O", 0.8639, 0.4681, 0.8482], ["Ga", 0.2949, 0.7822, 0.9477], ["O", 0.9072, 0.9095, 0.7991], ["O", 0.6066, 0.1422, 0.3999], ["Ba", 0.4843, 0.2605, 0.4629], ["O", 0.1287, 0.8017, 0.7398], ["Ga", 0.9665, 0.3183, 0.5346], ["O", 0.0818, 0.3909, 0.6128], ["Ba", 0.8752, 0.1131, 0.7586], ["O", 0.5221, 0.4441, 0.9076], ["O", 0.3158, 0.8125, 0.8958], ["O", 0.2805, 0.0485, 0.8544], ["O", 0.9959, 0.1562, 0.6502], ["O", 0.8665, 0.9024, 0.6269], ["O", 0.6335, 0.6297, 0.3977], ["Ga", 0.9396, 0.7527, 0.6316], ["O", 0.7466, 0.282, 0.4376], ["O", 0.606, 0.6092, 0.9837], ["O", 0.998, 0.9571, 0.4384], ["O", 0.3423, 0.9019, 0.5977], ["O", 0.8392, 0.3744, 0.6587], ["O", 0.0597, 0.2694, 0.8695], ["Ba", 0.9632, 0.5021, 0.722], ["O", 0.9298, 0.4811, 0.5274], ["O", 0.5642, 0.2383, 0.8101], ["O", 0.3066, 0.7163, 0.4354], ["O", 0.3726, 0.0986, 0.5305], ["Ba", 0.6488, 0.6891, 0.9072], ["O", 0.0085, 0.335, 0.7858], ["O", 0.9689, 0.4709, 0.4301], ["Ga", 0.7808, 0.1162, 0.5609], ["O", 0.4186, 0.1235, 0.6262], ["Ga", 0.6376, 0.3273, 0.9245], ["O", 0.7521, 0.0148, 0.4644], ["Ba", 0.0063, 0.4948, 0.9315], ["O", 0.9755, 0.2758, 0.9587], ["Ga", 0.7037, 0.3007, 0.684], ["Ga", 0.679, 0.1581, 0.8412], ["Ba", 0.5543, 0.9427, 0.5059], ["Ba", 0.9108, 0.1098, 0.9115], ["O", 0.7843, 0.5551, 0.765], ["Ga", 0.5646, 0.3135, 0.7606], ["Ga", 0.8422, 0.8352, 0.5496], ["O", 0.8409, 0.1866, 0.8318], ["Ga", 0.164, 0.126, 0.6496], ["Ga", 0.8231, 0.5641, 0.5582], ["O", 0.8077, 0.6073, 0.9485], ["O", 0.4533, 0.0149, 0.4387], ["O", 0.9635, 0.9701, 0.7038], ["O", 0.7309, 0.7116, 0.833], ["O", 0.6687, 0.4827, 0.6949], ["O", 0.881, 0.9963, 0.5451], ["O", 0.3937, 0.5205, 0.5005], ["Ga", 0.3139, 0.344, 0.7142], ["O", 0.4792, 0.4858, 0.4274], ["O", 0.7404, 0.3942, 0.9581], ["Ga", 0.3925, 0.3608, 0.9321], ["O", 0.6478, 0.1012, 0.5914], ["Ga", 0.7969, 0.1713, 0.4768], ["O", 0.2891, 0.4189, 0.9663], ["O", 0.5641, 0.7198, 0.7305], ["O", 0.6374, 0.7014, 0.6477], ["O", 0.7218, 0.5376, 0.6014], ["O", 0.3354, 0.2622, 0.894], ["O", 0.2186, 0.9842, 0.6739], ["Ga", 0.115, 0.6456, 0.8358], ["Ga", 0.4273, 0.6211, 0.4569], ["O", 0.5272, 0.9518, 0.668], ["O", 0.9936, 0.6502, 0.7968], ["Ga", 0.8339, 0.5939, 0.8137], ["Ga", 0.362, 0.9226, 0.6493], ["O", 0.35, 0.3658, 0.5971], ["O", 0.1262, 0.1214, 0.4066], ["O", 0.8452, 0.9154, 0.9845], ["O", 0.4653, 0.7809, 0.9601], ["Ga", 0.7486, 0.5536, 0.6541], ["Ba", 0.1562, 0.0968, 0.4879], ["Ga", 0.8579, 0.8862, 0.46], ["O", 0.1277, 0.6153, 0.4013], ["Ga", 0.3442, 0.0619, 0.5803], ["O", 0.0653, 0.9445, 0.89], ["O", 0.8212, 0.8686, 0.8885], ["O", 0.1928, 0.1399, 0.5968], ["Ba", 0.4381, 0.4297, 0.838], ["O", 0.6767, 0.5274, 0.5285], ["O", 0.8757, 0.2586, 0.577], ["O", 0.677, 0.799, 0.5597]]}, "definitions": "The barrier for holes is the channel's valence edge less the insulator's, and that for electrons is the insulator's conduction edge less the channel's. By our own rule, the glass's valence edge passes over one filled level for every 20 anions, which in oxides usually puts it 0.2 to 0.7 eV under the highest, and with nitrogen can put it further. Its conduction edge passes over up to as many empty levels that are spread over fewer than ten atoms.", "run_times": ["r²SCAN and HSE06 on the channel's crystal in our DFT code (8 atoms): 26 s on 16 vCPUs (Intel Xeon).", "melt, quench and vibrations of the glass with PET-MAD, 6 runs (113 atoms): 2,467 to 2,678 s each on 4 vCPUs (AMD EPYC).", "r²SCAN relaxation of the glass in our DFT code, 6 runs (113 atoms): 236 to 598 s each on 16 vCPUs (AMD EPYC, Intel Xeon).", "levels of the glass in our DFT code, once with HSE06 and twice with dielectric-dependent PBE0, 6 runs (113 atoms): 511 to 1,018 s each on 16 vCPUs (AMD EPYC, Intel Xeon).", "melt and quench of the insulator on the channel with PET-MAD, 10 runs (231 atoms): 974 to 4,898 s each on 16 vCPUs (AMD EPYC, Intel Xeon).", "r²SCAN relaxation of the stack in our DFT code, 10 runs (231 atoms): 194 to 571 s each on 16 vCPUs (AMD EPYC, Intel Xeon)."]}